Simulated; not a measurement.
{"formula": "Ca3Ga2P4", "space_group": "C2/c", "property": "point defect", "of": {"defect": "Ga vacancy"}, "method": {"name": "HSE06 supercell at one k-point, with the atoms held where r²SCAN left them after a search in PBEsol, and corrected for its size", "program": "VASP 6.6.1, with our DFT code for the band gap and the permittivities, and pydefect 0.10.1 for the correction", "known_error": "This sort of defect wasn't checked systematically, but donors' levels deeper than 0.1 eV were 0.3 eV from measured ones on average, and anion vacancies' 0.5 eV."}, "notes": ["Charges from +3 to −3 were calculated, in a supercell of 54 atoms whose images lie 9.9 Å apart. There, at one mean-value k-point, away from Γ, VASP relaxed 38 defect structures with PBEsol, and then, with r²SCAN, the best at each charge that the defect held. A relaxation stops, often at its first step in the second functional, once it is predicted to gain under 4 meV more in the first or 8 meV in the second, and that gain is counted. One that runs out of steps may have up to 50 meV left. The size correction (after Kumagai and Oba) uses a static permittivity of 15 to 24 by axis.", "At a charge of −1 or above, the vacancy's holes can bond the anions around it in many ways. So further starting structures brought those anions together, or moved one towards the empty site. The most promising new structures, if any, were also relaxed in r²SCAN, and count where it finds them clearly lower. A still lower one isn't ruled out.", "Only the nearest neighbours are listed, so longer bonds may be left out.", "The remaining notes are on the crystal's structure and ground state.", "The gap in r²SCAN is typically 20 to 30% too narrow, by our tests."], "caution": "Some of these results are doubtful; see the notes after them.", "values": {"host_band_gap_eV": 1.69, "stable_charges": null, "transition_levels": [{"charges": "+1/-1", "above_valence_band_eV": null, "below_conduction_band_eV": null}, {"charges": "-1/-3", "above_valence_band_eV": 0.8, "below_conduction_band_eV": 0.88}]}, "structure": {"cell": {"a": 12.619, "b": 9.851, "c": 6.454, "beta": 91.02}, "sites": [["Ca", "4e", 0, 0.1004, 0.25], ["Ca", "8f", 0.1215, 0.3728, 0.9759], ["Ga", "8f", 0.2026, 0.1213, 0.5918], ["P", "8f", 0.1141, 0.3279, 0.4785], ["P", "8f", 0.1539, 0.088, 0.9382]], "relaxed_in": "r²SCAN", "starting_structure": "a calculated one from the Materials Project"}, "ground_state": {"method": "r²SCAN", "program": "our DFT code", "energy_above_hull_meV_per_atom": 0, "magnetic_order": "none"}, "notes_on_the_results": {"notes": ["VASP then ran HSE06 on eight of the defect's structures and on the perfect cell, with the atoms held. Those are the states that were stable in r²SCAN or might become so, and the hybrid hasn't tested any other charge. The valence-band top is the perfect cell's highest level, moved by r²SCAN's step from its k-point to the true top, and the gap of 1.7 eV is HSE06's by our DFT code.", "As the Fermi level rises through the gap, the defect's charge seems to go from +1 to −1, then −3. (+1/−1) isn't settled: at a charge of 0, its hole might trap itself in so polar a crystal, and no distortion that would trap it was calculated. Whatever that state's energy, the charges +1 and −1 cross 0.44 eV above the valence-band top and 1.25 eV below the conduction-band bottom, so the acceptor level is at least that deep. The charge of +1 may not be stable at all, since the state at a charge of 0 may lie lower. (−1/−3) lies 0.80 eV above the valence-band top and 0.88 eV below the conduction-band bottom. It takes more than one electron at once (negative U), and there the charge −2 lies 0.20 eV higher.", "Counting from the valence-band top, the study from r²SCAN's energies, in the same gap, has (+1/−1) unsettled at 0.37 eV; (−1/−3) at 0.71 eV.", "At a charge of −3, its 4 nearest P (at first 2.35 to 2.43 Å away) move by up to 0.3 Å outwards. At a charge of −1, its 4 nearest P (at first 2.35 to 2.43 Å away) move by up to 0.3 Å outwards and 0.7 Å inwards, and two P have formed a bond of 2.29 Å. At a charge of +1, one P atom nearby moves 1.5 Å towards the site, and then has 2 P at 2.24 Å.", "These further numbers aren't settled. By HSE06's own states, at +3, +2, +1, 0, −1, −2 and −3, (0/−1) lies 0.00 eV inside the valence band."]}, "run_times": {"this_property": ["Our DFT code, r²SCAN single point (18 atoms, 24 k-points): 9 s on 4 vCPUs (AMD EPYC).", "Our DFT code, HSE06 single point with band energies (18 atoms, 50 k-points, bands at 3 k-points): 3.1 min on 32 vCPUs (AMD EPYC).", "Our DFT code, r²SCAN single point with band energies (18 atoms, 50 k-points, bands at 4 k-points): 15 s on 4 vCPUs (AMD EPYC).", "Our DFT code, r²SCAN DFPT Γ-point phonons, permittivity and Born charges with their ground state (18 atoms, 72 k-points, further k-points of its own for the field's response): 3.2 min on 16 vCPUs (AMD EPYC).", "pydefect, finite-size charge corrections, 57 runs: 2 to 4 s each on 4 vCPUs, summing to 2.3 min.", "Its runs, timed or not, include those on the perfect crystal, and the semilocal search for the defect's structures."]}}